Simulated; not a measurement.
{"material": "amorphous SiO₂/largely crystalline HfO₂ with an oxide layer of 50% Tb and 50% Tm", "family": "dipole layers between amorphous silica and largely crystalline hafnia", "design": {"dopant": "Tb", "codopant": "Tm", "share": 50}, "added_cations_1e14_per_cm2": {"Tb": 3.63, "Tm": 3.63}, "method": "Learned potentials made this structure. NEP89 quenched the two films, and PET-MAD relaxed them, and then, with every mass set to 25 u, melted the middle of the stack at 5000 K, held it at 3200 K for 4.5 ps, cooled it to 1400 K in 9 ps and then to 100 K, and relaxed it. r²SCAN in our DFT code at 500 eV (PAW, Γ point, dipole correction) then relaxed it for up to 12 steps, towards 0.12 eV/Å. Atoms tagged 0 stayed where the potentials put them, and those tagged 2 moved as one body. The undoped stacks' and crystalline oxides' values were calculated beforehand in our DFT code, with the same PAW files. A threshold shift is the vacuum step of a blank, which is the same stack with a layer of HfO₂, less this stack's. The learned potential is poor for open 4f shells, so it melted Y in place of Tb, and only the DFT relaxation tells the two apart. There Tb is trivalent, with its 4f electrons held in the core, so their levels are left out of the gap. The learned potential is poor for open 4f shells, so it melted Lu in place of Tm, and only the DFT relaxation tells the two apart. There Tm is trivalent, with its 4f electrons held in the core, so their levels are left out of the gap.", "check_against_measurements": "This method missed its check: for six elements, differences between mean shifts were 0.32 V off, where 0.25 was allowed and predicting no change gives 0.44. That supports a large change's direction, and not its size. The other quantities are unchecked. No measured shift was compared for Tb. No measured shift was compared for Tm.", "limits": "There is no silicon channel, gate metal or fixed charge, and the layer was put at the interface by hand. The potentials have no explicit long-range electrostatics. PET-MAD's energies favour large dipoles more than r²SCAN's do, so it probably exaggerates differences between layers. The slab's free faces can set its gap. The melt's height is fixed by an assumed volume for each oxide, which the added thickness mostly repeats.", "note": "This is one small glass. Its step scatters from glass to glass by 0.6 to 1.2 V, depending on the layer, so only the mean of many is a prediction. A state's shares are as our DFT code divides it among the atoms, and another division would give other shares.", "caution": "Some of these results are doubtful; see the notes after them.", "zero_of_the_shifts": "The blank only adds HfO₂ to HfO₂, which should shift nothing, yet its vacuum step lies 0.26 ± 0.05 V from that of the stack with no layer, for an unknown cause. So the zero of these shifts is unsure by about that much, and those from the blank were mostly more negative than the measured ones.", "threshold_shift_of_all_cells_V": {"mean": -0.295, "standard_error": 0.077, "cells": 128, "mean_from_the_stack_with_no_layer": -0.03}, "r2SCAN": {"vacuum_step_hafnia_less_silica_eV": -2.171, "slab_gap_eV": 3.593, "highest_filled_state_shares": {"Si": 0.03, "O": 0.95, "Hf": 0.0, "Tm": 0.01, "Tb": 0.0}, "lowest_empty_state_shares": {"Si": 0.0, "O": 0.4, "Hf": 0.6, "Tm": 0.0, "Tb": 0.0}, "threshold_shift_V": 0.698, "largest_force_left_eV_per_angstrom": 0.081, "dopants": {"Tb": {"effective_coordination_number": 5.64, "oxygen_bond_angstrom": 2.269, "share_of_its_oxygens_on_Si": 0.29, "share_of_its_oxygens_on_Hf": 0.71}, "Tm": {"effective_coordination_number": 4.64, "oxygen_bond_angstrom": 2.185, "share_of_its_oxygens_on_Si": 0.72, "share_of_its_oxygens_on_Hf": 0.28}}, "Si_O_Si_bridges": 39, "oxygens_on_one_Si": 18, "O_O_bonds": 0}, "structure_from_the_learned_potentials": {"cell_angstrom": [10.5, 10.5, 29.0], "elements": "Si Si O O O O O Si O O Si O O O Si O O O Si O O Si Si O O O O Si O O O O Si O Si O Si O Si O O O O O Si O Si Si Si O O Si Si O O O O O O Si O O O O O Si O Si Si O Si O O O O Hf O Hf Hf Hf O O O O O O Hf Hf Hf O O O Hf Hf Hf O O O O O Hf O O O O Hf Hf O O Hf O Hf O O O Hf Hf O O O Hf Hf O O Hf O Hf Hf O Hf O Hf O O O O O O O O O O O O Tm Tm O O O O O Tb Tb O O O O O O O Tm Tm Tb Tb", "tags": "00011101010000001100100100011011000111101101111110000000010110110001011022212212211211211212211211212222111122221212121212111122212211111111222211111111111111111111", "positions_angstrom": [[7.484, 8.54, 6.064], [7.099, 0.85, 6.053], [1.597, 6.34, 5.722], [7.853, 2.425, 16.052], [4.336, 5.902, 11.278], [8.423, 0.858, 11.294], [4.735, 9.194, 8.731], [2.834, 10.372, 11.043], [6.748, 2.186, 5.186], [1.367, 0.19, 11.648], [2.865, 2.581, 6.189], [6.34, 3.605, 7.297], [8.898, 7.745, 6.111], [1.711, 3.65, 5.752], [1.023, 4.974, 6.363], [5.766, 0.5, 6.952], [8.734, 4.573, 14.44], [8.437, 2.316, 13.533], [5.43, 6.338, 5.828], [4.28, 2.982, 5.549], [5.931, 3.976, 12.004], [6.027, 9.98, 8.203], [9.657, 0.68, 7.883], [9.958, 0.052, 13.371], [5.428, 6.012, 7.443], [2.886, 7.628, 7.679], [1.308, 4.886, 7.965], [3.562, 4.261, 15.571], [2.912, 5.607, 16.332], [9.919, 5.189, 6.172], [6.748, 0.087, 9.509], [0.175, 5.922, 15.671], [6.574, 5.019, 8.08], [10.076, 2.051, 8.677], [5.82, 3.424, 5.756], [1.519, 3.015, 9.999], [8.956, 3.001, 14.986], [3.754, 9.662, 12.145], [9.164, 6.054, 15.221], [6.456, 7.503, 5.398], [3.316, 1.094, 10.104], [1.332, 6.362, 10.325], [7.07, 8.876, 7.612], [7.34, 6.235, 12.491], [5.117, 4.574, 10.725], [6.368, 4.874, 9.668], [8.61, 0.801, 12.881], [0.985, 10.046, 13.108], [8.142, 10.141, 10.246], [3.097, 2.569, 7.788], [2.08, 8.963, 5.593], [1.762, 10.338, 6.423], [2.645, 7.499, 6.074], [8.332, 1.097, 7.073], [2.472, 10.2, 7.867], [7.482, 9.965, 5.252], [10.321, 6.966, 8.122], [8.044, 8.833, 11.182], [4.007, 6.961, 5.385], [0.53, 5.81, 9.075], [2.57, 8.962, 10.102], [2.395, 1.121, 5.668], [9.293, 10.108, 9.069], [4.096, 3.574, 9.98], [0.201, 0.15, 6.752], [9.241, 6.435, 7.001], [7.943, 5.784, 7.692], [10.382, 3.148, 9.88], [3.154, 8.936, 8.601], [4.895, 0.489, 15.163], [2.961, 2.57, 9.427], [5.884, 4.93, 5.1], [5.609, 4.133, 21.884], [5.612, 7.633, 21.877], [8.137, 0.64, 22.078], [2.464, 5.833, 18.289], [8.134, 7.638, 22.075], [4.353, 0.633, 23.461], [5.626, 0.646, 19.741], [9.603, 4.136, 23.473], [2.883, 7.63, 22.068], [6.837, 2.36, 20.199], [7.436, 9.487, 16.064], [0.362, 0.646, 21.879], [9.024, 7.333, 14.239], [4.312, 2.152, 19.703], [4.354, 4.131, 23.466], [8.139, 2.394, 18.333], [2.73, 9.167, 18.161], [5.643, 2.385, 23.841], [5.04, 4.638, 15.128], [0.358, 4.133, 21.89], [9.603, 7.636, 23.462], [7.829, 5.694, 18.298], [10.49, 4.152, 19.718], [3.203, 2.379, 23.895], [3.789, 4.496, 18.987], [3.789, 7.288, 18.835], [0.394, 9.388, 23.824], [2.622, 3.721, 14.37], [1.771, 9.384, 22.356], [0.361, 7.632, 21.879], [2.887, 0.636, 22.07], [3.204, 9.381, 23.882], [6.842, 7.546, 18.327], [0.24, 7.635, 19.81], [6.759, 0.638, 15.489], [1.982, 0.18, 14.222], [8.453, 5.891, 23.894], [9.606, 0.637, 23.464], [5.614, 0.643, 21.882], [1.767, 2.383, 22.369], [2.956, 8.798, 16.212], [5.642, 9.384, 23.828], [9.262, 0.798, 17.956], [7.019, 5.886, 22.366], [2.719, 2.592, 18.569], [8.134, 4.136, 22.087], [3.317, 7.024, 13.682], [3.204, 5.886, 23.892], [5.515, 7.777, 19.728], [7.022, 9.388, 22.365], [4.455, 9.652, 19.095], [9.383, 6.069, 19.632], [7.643, 8.121, 13.046], [1.327, 4.081, 18.203], [4.352, 7.631, 23.456], [1.766, 5.88, 22.369], [8.456, 9.387, 23.893], [5.49, 3.967, 19.808], [0.393, 5.888, 23.84], [7.019, 2.387, 22.371], [1.282, 7.578, 18.021], [1.649, 9.249, 20.114], [6.624, 4.054, 18.2], [6.747, 9.44, 20.228], [6.585, 0.87, 17.979], [9.439, 2.462, 19.944], [9.54, 9.112, 19.51], [1.183, 8.436, 13.129], [8.455, 2.386, 23.9], [5.642, 5.885, 23.833], [0.395, 2.383, 23.843], [2.883, 4.132, 22.084], [1.881, 2.012, 15.253], [8.064, 4.231, 12.171], [1.528, 2.489, 20.22], [7.412, 10.471, 13.595], [5.832, 8.081, 13.794], [10.421, 2.578, 15.365], [6.413, 5.839, 20.172], [5.255, 5.91, 13.414], [1.728, 7.236, 15.145], [3.352, 2.958, 16.64], [9.911, 4.687, 9.472], [2.047, 0.688, 18.048], [9.614, 3.101, 11.278], [9.172, 4.119, 18.076], [1.476, 5.857, 20.196], [8.135, 6.195, 16.446], [4.065, 9.309, 14.256], [2.634, 7.306, 11.649], [0.19, 0.605, 19.61], [7.951, 9.492, 18.083]]}, "structure_after_r2SCAN": {"cell_angstrom": [10.5, 10.5, 29.0], "elements": "Si Si O O O O O Si O O Si O O O Si O O O Si O O Si Si O O O O Si O O O O Si O Si O Si O Si O O O O O Si O Si Si Si O O Si Si O O O O O O Si O O O O O Si O Si Si O Si O O O O Hf O Hf Hf Hf O O O O O O Hf Hf Hf O O O Hf Hf Hf O O O O O Hf O O O O Hf Hf O O Hf O Hf O O O Hf Hf O O O Hf Hf O O Hf O Hf Hf O Hf O Hf O O O O O O O O O O O O Tm Tm O O O O O Tb Tb O O O O O O O Tm Tm Tb Tb", "tags": "00011101010000001100100100011011000111101101111110000000010110110001011022212212211211211212211211212222111122221212121212111122212211111111222211111111111111111111", "positions_angstrom": [[7.484, 8.54, 6.064], [7.099, 0.85, 6.053], [1.597, 6.34, 5.722], [7.942, 2.314, 15.952], [4.382, 5.848, 11.254], [8.52, 0.807, 11.189], [4.735, 9.194, 8.731], [2.892, 10.346, 11.022], [6.748, 2.186, 5.186], [1.437, 0.18, 11.642], [2.865, 2.581, 6.189], [6.34, 3.605, 7.297], [8.898, 7.745, 6.111], [1.711, 3.65, 5.752], [1.023, 4.974, 6.363], [5.766, 0.5, 6.952], [8.768, 4.476, 14.332], [8.428, 2.215, 13.446], [5.43, 6.338, 5.828], [4.28, 2.982, 5.549], [5.967, 3.923, 11.99], [6.027, 9.98, 8.203], [9.657, 0.68, 7.883], [9.998, -0.024, 13.311], [5.428, 6.012, 7.443], [2.886, 7.628, 7.679], [1.308, 4.886, 7.965], [3.683, 4.132, 15.475], [2.98, 5.464, 16.21], [9.919, 5.189, 6.172], [6.769, 0.048, 9.513], [0.279, 5.689, 15.538], [6.574, 5.019, 8.08], [10.076, 2.051, 8.677], [5.82, 3.424, 5.756], [1.571, 2.991, 9.995], [9.007, 2.906, 14.86], [3.828, 9.624, 12.099], [9.272, 5.922, 15.115], [6.456, 7.503, 5.398], [3.371, 1.061, 10.079], [1.352, 6.344, 10.299], [7.07, 8.876, 7.612], [7.426, 6.186, 12.441], [5.159, 4.52, 10.711], [6.411, 4.851, 9.671], [8.664, 0.722, 12.768], [1.021, 9.949, 13.046], [8.18, 10.066, 10.189], [3.097, 2.569, 7.788], [2.08, 8.963, 5.593], [1.762, 10.338, 6.423], [2.645, 7.499, 6.074], [8.332, 1.097, 7.073], [2.472, 10.2, 7.867], [7.482, 9.965, 5.252], [10.321, 6.966, 8.122], [8.118, 8.763, 11.134], [4.007, 6.961, 5.385], [0.52, 5.798, 9.069], [2.571, 8.941, 10.098], [2.395, 1.121, 5.668], [9.32, 10.052, 9.012], [4.158, 3.523, 9.955], [0.201, 0.15, 6.752], [9.241, 6.435, 7.001], [7.943, 5.784, 7.692], [10.44, 3.114, 9.886], [3.154, 8.936, 8.601], [4.988, 0.39, 15.107], [3.003, 2.538, 9.415], [5.884, 4.93, 5.1], [5.632, 3.924, 21.739], [5.634, 7.424, 21.733], [8.159, 0.43, 21.934], [2.515, 5.638, 18.15], [8.156, 7.428, 21.93], [4.375, 0.424, 23.317], [5.705, 0.44, 19.59], [9.625, 3.926, 23.329], [2.905, 7.421, 21.924], [6.891, 2.156, 20.064], [7.57, 9.381, 15.825], [0.384, 0.437, 21.735], [9.168, 7.235, 14.17], [4.386, 1.94, 19.524], [4.376, 3.922, 23.322], [8.198, 2.203, 18.19], [2.79, 8.974, 18.065], [5.665, 2.176, 23.696], [5.175, 4.532, 15.115], [0.381, 3.924, 21.746], [9.625, 7.427, 23.318], [7.87, 5.509, 18.171], [10.538, 3.964, 19.568], [3.226, 2.17, 23.751], [3.823, 4.306, 18.892], [3.811, 7.099, 18.744], [0.417, 9.179, 23.68], [2.803, 3.606, 14.224], [1.793, 9.175, 22.212], [0.383, 7.423, 21.735], [2.909, 0.427, 21.926], [3.226, 9.172, 23.738], [6.827, 7.342, 18.156], [0.283, 7.435, 19.661], [6.858, 0.548, 15.324], [2.026, -0.007, 14.198], [8.475, 5.682, 23.75], [9.628, 0.428, 23.32], [5.636, 0.434, 21.737], [1.789, 2.174, 22.225], [3.06, 8.648, 16.142], [5.664, 9.175, 23.684], [9.316, 0.612, 17.789], [7.041, 5.676, 22.222], [2.772, 2.4, 18.441], [8.156, 3.927, 21.942], [3.387, 6.972, 13.646], [3.226, 5.677, 23.748], [5.557, 7.58, 19.587], [7.044, 9.179, 22.221], [4.536, 9.45, 18.947], [9.42, 5.882, 19.502], [7.742, 8.054, 13.01], [1.371, 3.884, 18.057], [4.374, 7.421, 23.312], [1.789, 5.671, 22.224], [8.478, 9.178, 23.748], [5.539, 3.762, 19.657], [0.415, 5.679, 23.696], [7.041, 2.178, 22.227], [1.33, 7.384, 17.87], [1.69, 9.04, 19.996], [6.67, 3.864, 18.058], [6.807, 9.229, 20.086], [6.662, 0.667, 17.831], [9.491, 2.269, 19.794], [9.596, 8.905, 19.321], [1.2, 8.342, 13.004], [8.477, 2.177, 23.756], [5.665, 5.676, 23.689], [0.417, 2.174, 23.699], [2.905, 3.923, 21.94], [1.962, 1.919, 15.091], [8.116, 4.186, 12.044], [1.578, 2.303, 20.086], [7.444, 10.378, 13.421], [5.923, 8.001, 13.737], [10.485, 2.48, 15.177], [6.476, 5.637, 20.036], [5.335, 5.841, 13.388], [1.742, 7.161, 15.056], [3.416, 2.831, 16.53], [9.926, 4.66, 9.52], [2.105, 0.497, 17.941], [9.734, 3.024, 11.31], [9.216, 3.942, 17.946], [1.506, 5.652, 20.056], [8.272, 6.101, 16.362], [4.145, 9.203, 14.199], [2.685, 7.249, 11.599], [0.245, 0.404, 19.445], [7.994, 9.269, 17.876]]}, "notes_on_the_results": {"known_limit": "Where our DFT code holds a lanthanide's 4f shell in the core, it uses pslibrary's PAW files with an added f projector. That projector was set by agreement with VASP, so a repeat in VASP isn't wholly independent. "}, "run_times": ["melt and quench of 2 cells with the learned potential PET-MAD, 64 runs (164 atoms): 1,967 to 5,433 s each on 4 vCPUs (AMD EPYC, Intel Xeon).", "r²SCAN relaxation in our DFT code, 128 runs (164 atoms): 155 to 978 s each on 16 vCPUs (AMD EPYC, Intel Xeon).", "HSE06 single point in our DFT code, 4 runs (164 atoms): 608 to 1,750 s each on 16 vCPUs (AMD EPYC, Intel Xeon)."]}